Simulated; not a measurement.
{"formula": "C4H7CuNO5", "space_group": "P2_1/c", "property": "electronic permittivity and Born charges", "method": {"name": "HSE06 perturbation theory, with the ions held, on the structure from r²SCAN+rVV10, in its magnetic order", "program": "dft", "known_error": "In our tests of HSE06 on 15 magnetic insulators, beside four in which it gave no value or didn't finish, the electronic permittivity was typically 6% from the measured one, and no crystal's mean error was much over 10%, except in two compounds of Eu, whose values were 20 and 51% too high, but no tested crystal was molecular or hydrogen-bonded or was made of layers or chains."}, "notes": ["The indices and the reflectance, at normal incidence, hold well below the gap and above the vibrations, and the polarisability is by Clausius and Mossotti's relation. A single permittivity is a mean over directions, and the single index and the reflectance follow from the mean electronic permittivity. The principal indices are listed lowest first, and the birefringence is their spread.", "Tensors have x along a and y in the plane of a and b, and a Born tensor is that of the atom at its site's listed position, with a row for each direction of the field. An element's sites are numbered in the structure's order.", "The structure's stability wasn't tested in HSE06.", "The remaining notes are on the crystal's structure and ground state.", "r²SCAN binds monovalent Cu in oxides too weakly against divalent Cu and the metal, by about 0.1 eV for each Cu atom in our test against measurement. So it makes Cu₂O unstable against CuO and Cu, though the real one is stable.", "Without a U, the gap in r²SCAN+rVV10 of a compound with moments on an open d shell can be several times too narrow.", "r²SCAN+rVV10 can choose the wrong magnetic order, or give one to a crystal that really has none."], "caution": "The crystal's structure or ground state is in some doubt; see the notes after the results.", "structure": {"cell": {"a": 5.664, "b": 9.86, "c": 11.758, "beta": 99.49}, "sites": [["N", "4e", 0.0455, 0.1514, 0.2478], ["H", "4e", 0.0134, 0.5111, 0.3882], ["H", "4e", -0.0671, 0.2095, 0.287], ["H", "4e", -0.0266, 0.5441, 0.8086], ["H", "4e", 0.267, 0.6078, 0.3745], ["H", "4e", 0.1465, 0.0624, 0.4106], ["H", "4e", 0.3498, 0.2342, 0.9533], ["H", "4e", 0.4047, 0.6864, 0.5826], ["Cu", "4e", 0.3384, 0.2399, 0.7303], ["C", "4e", -0.0008, 0.2039, 0.0402], ["C", "4e", 0.0735, 0.6129, 0.3688], ["C", "4e", 0.116, 0.0317, 0.3199], ["C", "4e", 0.3486, 0.5272, 0.7919], ["O", "4e", 0.1167, 0.7036, 0.5593], ["O", "4e", 0.1926, 0.2276, 0.5678], ["O", "4e", 0.374, 0.6548, 0.806], ["O", "4e", 0.4183, 0.1851, 0.894], ["O", "4e", 0.4973, 0.0504, 0.2594]], "relaxed_in": "r²SCAN+rVV10", "starting_structure": "a measured one from the Crystallography Open Database"}, "values": {"electronic_permittivity": 2.55, "refractive_index": 1.6, "principal_refractive_indices": [1.569, 1.604, 1.621], "birefringence": 0.052, "reflectance_below_the_gap": 0.053, "electronic_polarisability_Å3_per_formula_unit": 13.2, "electronic_permittivity_tensor": [[2.59, 0, 0.07], [0, 2.57, 0], [0.07, 0, 2.51]], "born_charges_e": [{"site": "N", "mean": -0.72, "tensor": [[-0.67, -0.05, -0.04], [0, -0.8, 0.11], [0.03, -0.05, -0.7]]}, {"site": "H1", "mean": 0.09, "tensor": [[0.08, -0.02, 0.01], [-0.03, 0.17, -0.08], [-0.01, -0.02, 0.02]]}, {"site": "H2", "mean": 0.41, "tensor": [[0.37, -0.18, -0.1], [-0.1, 0.38, 0.12], [-0.14, 0.21, 0.48]]}, {"site": "H3", "mean": 0.02, "tensor": [[0.02, 0.06, -0.05], [0.04, -0.07, 0.02], [-0.02, -0.02, 0.09]]}, {"site": "H4", "mean": 0.11, "tensor": [[0.11, -0.02, -0.12], [-0.02, 0.19, 0.03], [-0.11, 0.03, 0.03]]}, {"site": "H5", "mean": 0.08, "tensor": [[0.06, 0.02, -0.08], [0.02, 0.11, 0.1], [-0.06, 0.07, 0.08]]}, {"site": "H6", "mean": 0.57, "tensor": [[0.68, -0.13, -0.45], [-0.03, 0.33, 0], [-0.46, 0.15, 0.71]]}, {"site": "H7", "mean": 0.74, "tensor": [[1.49, 0, 0.3], [0.04, 0.32, -0.02], [0.63, -0.02, 0.41]]}, {"site": "Cu", "mean": 1.89, "tensor": [[1.76, -0.33, 0.27], [-0.54, 1.93, -0.02], [0.26, -0.06, 1.98]]}, {"site": "C1", "mean": 1.66, "tensor": [[1.72, 0.81, 0.82], [0.83, 1.02, -0.04], [1.0, 0.12, 2.23]]}, {"site": "C2", "mean": 0.13, "tensor": [[0.11, 0.07, 0.28], [0.13, -0.14, -0.21], [0.14, -0.3, 0.41]]}, {"site": "C3", "mean": 0.18, "tensor": [[-0.02, 0.1, 0.19], [-0.07, 0.39, -0.33], [0.2, -0.23, 0.17]]}, {"site": "C4", "mean": 1.61, "tensor": [[1.36, 0.13, -0.29], [-0.44, 3.05, 0.54], [-0.35, 0.3, 0.44]]}, {"site": "O1", "mean": -1.47, "tensor": [[-1.45, 0.14, -0.82], [0.17, -0.75, 0.08], [-0.67, -0.07, -2.2]]}, {"site": "O2", "mean": -1.42, "tensor": [[-1.67, 0.59, -0.24], [0.55, -0.98, 0.08], [-0.57, 0.36, -1.61]]}, {"site": "O3", "mean": -1.43, "tensor": [[-1.21, -0.28, 0.1], [-0.54, -2.52, -0.12], [0.02, -0.2, -0.56]]}, {"site": "O4", "mean": -1.15, "tensor": [[-1.4, 0.13, 0], [0.02, -0.71, 0.18], [-0.16, 0.03, -1.34]]}, {"site": "O5", "mean": -1.31, "tensor": [[-1.35, -0.07, 0.22], [-0.66, -1.93, 0.47], [0.26, 0.23, -0.64]]}]}, "ground_state": {"method": "r²SCAN+rVV10", "program": "dft", "energy_above_hull_meV_per_atom": 144, "magnetic_order": "ferromagnetic", "kind_of_order_is_decided_in_this_method": false}, "notes_on_the_results": {"notes": ["The remaining notes are on the crystal's structure and ground state.", "The crystal's relaxation moved far from the starting structure.", "Its volume ends 7% smaller and its cell's a ends 14% shorter than in the measured structure from which it began. The calculation leaves out thermal and zero-point expansion.", "The magnetic order is undecided, since the lowest states are too close to rank with confidence.", "The gap depends on the order: in r²SCAN+rVV10 and on the same k-points, another state, with opposed spins and no net moment, has a gap that is 0.15 eV wider."]}, "run_times": {"this_property": ["HSE06 single point (72 atoms, 8 k-points, spin-polarised): 49 s on 16 vCPUs (AMD EPYC).", "HSE06 DFPT permittivity and Born charges with their ground state (72 atoms, 8 k-points, further k-points of its own for the field's response, spin-polarised): 9.8 min on 32 vCPUs (AMD EPYC).", "Together these used 5.4 vCPU-hours."]}}